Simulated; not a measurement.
{"film": "RhSi", "face": "MnP-type RhSi(011)", "precursor": "RhCp(CO)2", "co_reactants": ["SiH3N(CH3)2"], "abbreviations": {"CpH": "cyclopentadiene, C5H6", "Cp": "cyclopentadienyl, C5H5"}, "about": "A calculated cycle of thermal atomic layer deposition (ALD), in growth on one face of the film itself, so it says nothing of nucleation on another material. Its values are calculated, and use a measurement only where they say so. The precursor and the process may never have been tried, and volatility wasn't calculated. * marks an adsorbed species, (g) a gas and (s) a solid. Formulas show which atoms are joined, and no multiple bonds.", "caveat": "In rev-vdW-DF2's tests of this slab with Cl, CO and an adatom, a finer k-mesh than the energies' moved an energy of adsorption by up to 0.02 eV (1.2%), and more held layers by 0.05 eV (3.8%), where the percentages are of those energies' mean size. The film is taken to be this form of the crystal, though it may grow in another, or be amorphous.", "series": ["Thermal ALD on MnP-type RhSi(011) with SiH3N(CH3)2, in which the metal's precursor changes", "Thermal ALD on MnP-type RhSi(011) from RhCp(CO)2, in which the co-reactant changes", "Thermal ALD from RhCp(CO)2 and SiH3N(CH3)2, in which the film or its face changes"], "conditions": "RhCp(CO)2 at 10 Pa for 2 s, then SiH3N(CH3)2 at 100 Pa for 10 s, each followed by 5 s in vacuum.", "method": {"slab": "The slab was cut from the crystal at rev-vdW-DF2's lattice (a = 5.570, b = 3.107, c = 6.393 Å), and is 7.0 Å thick, with its lowest 50% of atoms held and Si outermost. In rev-vdW-DF2 it had the lowest surface energy of 38 endings of 9 low-index faces that aren't polar, each in its smallest cell, at chemical potentials midway between those of the film's equilibria with its two neighbouring solids.", "dft": "Plane-wave PAW DFT in our DFT code. Each adsorbed fragment and each step was calculated alone on a slab about 11 to 14 Å wide. Learned potentials proposed poses and paths, and rev-vdW-DF2 gave the structures and the adsorbates' harmonic vibrations. r²SCAN+rVV10, optB88-vdW and RPBE are single points on those. optB88-vdW is close kin to rev-vdW-DF2, so their agreement shows little. RPBE has no dispersion, and can leave a molecule unbound on those structures, which acts as a false barrier to its landing, so its kinetics means little for bulky precursors.", "network": "The steps were listed by rule: the loss of each ligand, the scissions of small fragments, chosen transfers of H and of ligands, and the ways to volatile products. A step outside that list may be faster. A metal complex or silane that any of our cycles doses is taken only in the pose in which it lands, even where a step makes it on the face. Some have a form that is lower by 0.2 to about 2 eV, so such a step can be far too slow. A larger ligand breaks down only by the one or two routes that a rough search with the learned potential PET-MAD found easiest, and takes H in one order. That choice matters: for one Ru precursor, adding other cycles' carbon fragments cut the growth 7 to 600 times, and the precursor's own deposition thousands of times.", "rates": "Harmonic transition-state theory, on the adsorbates' own modes less a saddle's lowest, with those under 50 cm⁻¹ raised to that, and ideal gases with their full entropy. There's no tunnelling, and equivalent paths count once. Diffusion and a molecule's landing in its adsorbed state are assumed to have no barrier. An atom joins or leaves a solid, with no barrier, as a bare adatom. On a flat face a lone one usually lies well above the solid, so the last ligand may leave more easily at a real step or island. A metal atom can also do so with one of the face's O, as at a kink, and in a further run with one halogen. Either can give etching, which may or may not be real. Where DFT's layers of a compound film's own elements, or of Al or Zn, gather into islands, atoms also pass straight between those and the solids, which can speed etching as well as growth, though a step's values are a lone adatom's. Other atoms first have to leave theirs.", "simulation": "Our own mean-field rate equations, with 15 sites a nm² and nothing fitted to measurements, ran from the clean face for up to 100 cycles. Residues can go on building up for thousands, so even a growth that isn't marked as still changing may later fall, or stop. By-products never return, one with a metal, Si or B but no C or H leaves no faster than its vapour pressure in that functional allows (where it isn't also a reactant, and the calculated solids and 100 Pa of O2 can make it up; RPBE's is often many powers of ten above the others', and can give false etching), and the face keeps its structure. In a cycle, residues stay on top and block the face, and a solid that their chemical potentials favour is only noted. The precursor was also run by itself, on the steps that all its cycles on this face share, and once more with its metal's carbides, nitrides, oxides and phosphides free to grow and one atomic layer of the film within reach. Any carbon of its own can also become graphite, with no barrier, in a third such run, and in no other. In those three its own O, and its N except on a nitride, are crowded as its other fragments are. No other solid has a surface of its own, so the model can miss the growth of an oxide that ends a real window. The cycles ended sooner only where they repeated exactly, or were very slow to integrate. Any others are marked as still changing if their deposit varied by over 5% plus 0.005 atoms a nm² in the last 30, unless they swing. A swing's mean can depend on the time steps. The metal and each calculated compound of the film's two elements can grow, with no barrier to nucleation or to mixing, though a bare metal atom reaches a compound only through its pure solid, and one atomic layer of the earlier film can react in each cycle, or in the whole of a reactant's run by itself. Many windows rest on that depth. Si or B that nothing takes up stays adsorbed, so its dose limits itself by assumption. Bare foreign adatoms that are under 1e-20 a site name no solid, unless the face also holds islands of them, or bare carbon chains.", "crowding": "A fragment's binding weakens as in DFT's layers of it, or of one with the same two or more atoms other than H, and steeply beyond the densest, which a small cell can make too sharp for a large ligand. Any other, and NH3, is raised by the layer's spreading pressure times its van der Waals footprint, and if it's volatile by at most its binding. Any attraction in DFT's layers is left out, unless single atoms gather into islands. A gas with a calculated vapour pressure counts as volatile above 1e-4 Pa, a sharp switch that can itself start or stop the growth. Only this cycle's own layers lend their curves, so another cycle on this face may crowd the same fragment differently. A molecule that may lie on top of the layer takes almost no room, so one that evaporates slowly can pile up past a layer. A metal complex's saddle is raised as its reactants are, and any other by the mean of its two sides. There are no hydrogen bonds between unlike species, so NH3 and H2O are hindered too much. In 5678 of our rev-vdW-DF2 calculations of a fragment or a saddle in a layer of another, made after this rule was chosen, the mean rise was 0.52 eV, and 0.80 eV by this rule, whose mean error was 0.50 eV (77% of the rises' mean size). 40% of those layers were of O, CO, Cl or F, and 75% on pure metals. A full layer can jam, since a step's products need their whole size in it, which can give a false lack of growth. Growth can be very sensitive to those sizes: making one residue 7% smaller cut one cycle's a hundredfold, and giving fragments that differ only in H their own sizes, in place of one, moved some onsets by over 200 K, in several functionals alike. The model also assumes that H crowds only H, that bare metal atoms crowd only each other, that a co-reactant's own O, N, halogen, Si, B, Al or Zn species crowd only each other (but for O beside a halide or oxide precursor), and that all the rest crowd each other. In DFT's layers those groups do crowd each other. The assumption stands in for a real layer's defects and for reactions on top of it, so the groups' amounts can add up to more than a real face holds. One further run has a single group. Where a layer was calculated in two cells, and its lone fragment binds more strongly in the wider one than in the narrower, that gain is left out, as is any smaller repulsion."}, "checks_against_measurements": ["This model missed our pass mark against published processes (70% of each outcome right, and temperatures within 50 K, better than guessing their median and 75% in order). So did an earlier version, whose cases guided its changes. It ran at its own doses, on flat faces, and is fitted to no case, but wasn't built blind to any. Growth counted, self-limited or not, at any temperature that the paper tried, unless one foreign solid stayed favoured. The figures are rev-vdW-DF2's. Its new cases are too few for a pass. Of 6 processes that grew the metal, it grew it in 3, but all of those are just old cases with one more dose. In 6 that grew an oxide or a nitride, it grew no metal, but nothing else either. For 7 precursors, its temperatures of decomposition were a mean 219 K from the published ones (42% of the absolute temperature; +162 K with its sign), or 120 K (23%; +40 K) if their carbon can become graphite, against 85 K for guessing their median. Many of the published ones are only upper bounds, and one is disputed. On the old cases, which are no test of the changes, it grew the metal in 19 of the 24 that did (RPBE in 4, and rev-vdW-DF2 in 2 if every adsorbate crowds every other), and wrongly in 3 of the 11 that didn't. It was off by 78 K (16%; +58 K) in 18 lowest reported temperatures of growth, against 47 K for guessing, and by 267 K (50%; +255 K) in 8 of decomposition, or 126 K (24%; +37 K) with graphite, against 86 K. Temperatures outside 50 to 650 °C count as those ends, and without graphite 9 of the 15 precursors didn't decompose below 650 °C. Most of the processes that grew the metal burn the ligands of Ru, Rh or Ir, and none confirms the model's growth from a chloride, or of a silicide or an aluminide.", "Against the tabulated enthalpies of 26 whole reactions of 12 precursors (halides, carbonyls and RuO₄), for each molecule of precursor, the mean absolute error was 1.57 eV (47% of the mean size) in rev-vdW-DF2, 1.59 (47%) in r²SCAN+rVV10, 1.94 (57%) in optB88-vdW and 1.76 (52%) in RPBE. Every one was too far uphill in every method, so the methods' spread doesn't show this error. VASP repeated three of them in all but RPBE, and was a further 0.05 to 0.36 eV uphill (2% to 13% of the error). In rev-vdW-DF2, 93 differences between them of over 0.3 eV (5.1 on average) were 15% off, and 95% had the right sign. So rev-vdW-DF2 missed our pass mark (0.5 eV and 15%). For 3 that burn two precursors' ligands, the mean absolute error was 5.53 eV (8.9% of the mean size) in rev-vdW-DF2, 4.46 (7.1%) in r²SCAN+rVV10, 5.67 (9.1%) in optB88-vdW and 4.88 (7.8%) in RPBE. So rev-vdW-DF2 missed our pass mark (the same).", "Against 15 barriers of small molecules on Ru, Rh, Ir and NiAl, derived from measurements (three are those of functionals that match molecular beams, one of them RPBE), the mean absolute error was 0.41 eV (46% of the mean size) in rev-vdW-DF2, 0.50 (55%) in r²SCAN+rVV10, 0.35 (39%) in optB88-vdW and 0.16 (18%) in RPBE. On average rev-vdW-DF2 put the 7 from the gas 0.56 eV (77%) too low, the 5 splittings on the surface 0.29 eV (31%) too low and the 3 recombinations 0.28 eV (22%) too high. In rev-vdW-DF2, 29 differences between them of over 0.2 eV (0.87 on average) were 58% off, and 86% had the right sign. So rev-vdW-DF2 missed our pass mark (0.2 eV and 25%, with differences under 50% off and 85% right in sign). RPBE met it. Trends between faces are barely tested. No measured case had a halogen, a precursor or a large ligand, or was on Mo or a silicide.", "Against 9 binding energies of H, O and small molecules on Ru, Rh and Ir, derived from measurements, the mean absolute error was 0.33 eV (29% of the mean size) in rev-vdW-DF2, 0.49 (43%) in r²SCAN+rVV10, 0.33 (29%) in optB88-vdW and 0.29 (25%) in RPBE. In rev-vdW-DF2, all of them were too strong. RPBE's error is mostly that of NH₃ and two alkanes, which it binds too weakly or not at all. In rev-vdW-DF2, 7 differences between them of over 0.2 eV (0.61 on average) were 25% off, and 100% had the right sign. So rev-vdW-DF2 missed our pass mark (0.2 eV and 25%, with differences under 50% off and 85% right in sign). Trends between faces are barely tested. No measured case had a halogen, a precursor or a large ligand, or was on Mo or a compound."], "this_network": {"fragments": 91, "steps": {"with a saddle": 139, "with an estimated top": 4}, "layers": 22}, "how_steps_are_given": "Each functional's list is the reaction energy and the barrier (electronic, in eV), and log10 of the rate constant per second at 200, 300 and 400 °C. All are for the bare face, and count from reactants that lie apart, so crowding changes them. A rate is the constant times each reactant's coverage, and a landing's is for one site at its dose's pressure. The bonds and the prefactor are rev-vdW-DF2's, and the prefactor goes with the electronic barrier at 300 °C. The lists of fastest steps rank only scissions, chosen transfers and desorption, and not additions or most other reverse steps, which may be faster.", "cycle": {"simulation": "rev-vdW-DF2's at 325 °C", "outcome": "self-limited growth, with solid C favoured", "its last cycle's balance for each Rh atom, to two figures, without traces but with side reactions, which an endless supply of gas can make huge": "RhCp(CO)2(g) + 1.3 SiH3N(CH3)2(g) → 0.33 Rh3Si4(s) + 1.1 CpH(g) + 0.12 HN(CH3)2(g) + 0.4 CH3NCH2(g) + 0.082 C2H4(g) + 0.82 HCN(g) + 2 CO(g) + 3.1 H2(g)", "route": "One closed route along that cycle's net flows, for one unit of Rh3Si4. Others run beside it, so its net reaction needn't be the balance.", "net": {"reaction": "3 RhCp(CO)2(g) + 4 SiH3N(CH3)2(g) → Rh3Si4(s) + 3 CpH(g) + 4 CH3NCH2(g) + 6 CO(g) + 13/2 H2(g)", "electronic energy, and free energy at 200, 300 and 400 °C with each gas at 1 bar, in eV": {"rev-vdW-DF2": [4.34, -4.38, -5.98, -7.57], "r²SCAN+rVV10": [5.04, -3.68, -5.27, -6.86], "optB88-vdW": [4.66, -4.07, -5.66, -7.25], "RPBE": [3.97, -4.75, -6.34, -7.93]}, "agreement": "The functionals agree on the sign at 300 °C, where they differ by up to 1.07 eV, or 18% of its mean size.", "by_other_methods": {"about": "Enthalpy at 298 K, partly from measurement. The gases and the solid's free atoms are in each method, in Gaussians, with rev-vdW-DF2's vibrations. The atoms condense by their elements' measured enthalpies of sublimation (CRC Handbook, 2000), and a compound forms from its elements in rev-vdW-DF2. It has no spin–orbit coupling, whose lowering of a heavy atom would put deposition further downhill. No rate or simulation uses it. Against the tabulated enthalpies of 12 reductions of gaseous halides and oxides by H₂, the mean absolute error was 0.46 eV (20% of the mean size) in ωB97M-V, 0.55 (23%) in ωB97M(2) and 0.35 (15%) in CCSD(T). So ωB97M-V missed our pass mark (0.5 eV and 15%). On the 26 reactions by which the slabs' methods were checked, the mean absolute error was 0.72 eV (21% of the mean size) in ωB97M-V, 0.85 (25%) in ωB97M(2) and 0.32 (9.4%) in CCSD(T). On the 3 that burn ligands, the mean absolute error was 1.68 eV (2.7% of the mean size) in ωB97M-V, 1.68 (2.7%) in ωB97M(2) and 0.32 (2.1%) in CCSD(T) (on the 1 that gave a value). No scored case had Rh or Ir.", "enthalpy_at_25_°C_eV": {"CCSD(T)": 1.65, "ωB97M-V": 1.01, "ωB97M(2)": 3.13}}}, "doses": [{"dose": "RhCp(CO)2", "sum": "3 RhCp(CO)2(g) + 3 Si* → 3 RhSi(s) + 3/2 CpH(g) + 3/2 cyclo[CCHCHCHCH]* + 6 CO(g)", "steps": [{"step": "RhCp(CO)2(g) → RhCp(CO)2*", "times": "3", "rev-vdW-DF2": [-1.97, 0.0, 3.7, 3.7, 3.7], "r²SCAN+rVV10": [-2.22, 0.0, 3.7, 3.7, 3.7], "optB88-vdW": [-2.02, 0.0, 3.7, 3.7, 3.7], "RPBE": [-0.45, 0.0, 2.6, 2.0, 1.5]}, {"step": "RhCp(CO)2* → RhCp(CO)* + CO*", "times": "3", "rev-vdW-DF2": [-0.68, 0.45, 8.7, 9.5, 10.1], "r²SCAN+rVV10": [-0.69, 0.48, 8.4, 9.3, 9.9], "optB88-vdW": [-0.59, 0.43, 9.0, 9.7, 10.2], "RPBE": [-0.66, 0.48, 8.4, 9.2, 9.8], "bonds_at_the_saddle": "Rh–C 2.80 Å", "log10_prefactor": 13.5}, {"step": "RhCp(CO)* → Rh(Cp)* + CO*", "times": "3", "rev-vdW-DF2": [-0.11, 0.05, 12.2, 12.3, 12.3], "r²SCAN+rVV10": [-0.08, 0.04, 12.3, 12.3, 12.4], "optB88-vdW": [-0.12, 0.03, 12.4, 12.4, 12.5], "RPBE": [-0.27, 0.0, 12.8, 12.7, 12.7], "bonds_at_the_saddle": "Rh–C 2.44 Å", "log10_prefactor": 12.7}, {"step": "Rh(Cp)* → Rh(cyclo[CCHCHCHCH])* + H*", "times": "3", "rev-vdW-DF2": [0.37, 1.66, -4.0, -1.1, 0.9], "r²SCAN+rVV10": [0.38, 1.82, -5.6, -2.5, -0.3], "optB88-vdW": [0.35, 1.7, -4.4, -1.5, 0.6], "RPBE": [0.83, 2.05, -8.1, -4.5, -2.0], "bonds_at_the_saddle": "C–H 1.75 Å", "log10_prefactor": 13.5}, {"step": "Rh(cyclo[CCHCHCHCH])* → Rh* + cyclo[CCHCHCHCH]*", "times": "3", "rev-vdW-DF2": [1.17, 1.65, -3.7, -0.7, 1.4], "r²SCAN+rVV10": [1.27, 1.78, -5.1, -1.9, 0.4], "optB88-vdW": [1.08, 1.58, -3.0, -0.2, 1.9], "RPBE": [1.17, 1.59, -3.1, -0.2, 1.8], "bonds_at_the_saddle": "Rh–C 2.51 Å", "log10_prefactor": 13.8}, {"step": "cyclo[CCHCHCHCH]* + H* → (Cp)*", "times": "3/2", "rev-vdW-DF2": [-0.29, 0.89, 4.0, 5.6, 6.7], "r²SCAN+rVV10": [-0.2, 1.11, 1.7, 3.7, 5.1], "optB88-vdW": [-0.28, 0.99, 3.0, 4.8, 6.0], "RPBE": [-0.39, 1.0, 2.9, 4.7, 5.9], "bonds_at_the_saddle": "C–H 1.78 Å", "log10_prefactor": 13.5}, {"step": "(Cp)* + H* → CpH*", "times": "3/2", "rev-vdW-DF2": [-0.48, 0.59, 6.4, 7.4, 8.1], "r²SCAN+rVV10": [-0.51, 0.64, 6.0, 7.0, 7.8], "optB88-vdW": [-0.42, 0.74, 4.9, 6.1, 7.0], "RPBE": [-0.36, 0.81, 4.1, 5.5, 6.4], "bonds_at_the_saddle": "C–H 1.64 Å", "log10_prefactor": 12.6}, {"step": "CpH* → CpH(g)", "times": "3/2", "rev-vdW-DF2": [1.77, 1.77, 0.4, 3.5, 5.7], "r²SCAN+rVV10": [2.01, 2.01, -2.1, 1.4, 3.9], "optB88-vdW": [1.75, 1.75, 0.6, 3.7, 5.8], "RPBE": [0.64, 0.64, 12.4, 13.1, 13.1], "log10_prefactor": 19.1}, {"step": "CO* → CO(g)", "times": "6", "rev-vdW-DF2": [1.28, 1.28, 3.1, 5.3, 6.8], "r²SCAN+rVV10": [1.32, 1.32, 2.7, 5.0, 6.5], "optB88-vdW": [1.23, 1.23, 3.6, 5.7, 7.2], "RPBE": [0.81, 0.81, 8.1, 9.4, 10.4], "log10_prefactor": 16.6}, {"step": "Rh* → Rh(s)", "times": "3", "reaction_energy_eV": {"rev-vdW-DF2": -0.7, "r²SCAN+rVV10": -0.77, "optB88-vdW": -0.65, "RPBE": -0.54}}, {"step": "3/4 Rh(s) + Si* → 1/4 Rh3Si4(s)", "times": "4", "reaction_energy_eV": {"rev-vdW-DF2": -0.84, "r²SCAN+rVV10": -1.01, "optB88-vdW": -0.78, "RPBE": -0.84}}, {"step": "Rh3Si4(s) → 3 RhSi(s) + Si*", "reaction_energy_eV": {"rev-vdW-DF2": -0.31, "r²SCAN+rVV10": -0.2, "optB88-vdW": -0.33, "RPBE": -0.3}}]}, {"dose": "SiH3N(CH3)2", "sum": "3 RhSi(s) + 4 SiH3N(CH3)2(g) + 3/2 cyclo[CCHCHCHCH]* → Rh3Si4(s) + 3/2 CpH(g) + 4 CH3NCH2(g) + 13/2 H2(g) + 3 Si*", "steps": [{"step": "SiH3N(CH3)2(g) → SiH3N(CH3)2*", "times": "4", "rev-vdW-DF2": [-1.76, 0.0, 5.0, 4.9, 4.9], "r²SCAN+rVV10": [-1.98, 0.0, 5.0, 4.9, 4.9], "optB88-vdW": [-1.7, 0.0, 5.0, 4.9, 4.9], "RPBE": [-0.62, 0.0, 5.0, 4.3, 3.7]}, {"step": "SiH3N(CH3)2* → SiH2N(CH3)2* + H*", "times": "4", "rev-vdW-DF2": [-0.9, 0.05, 12.8, 12.9, 12.9], "r²SCAN+rVV10": [0.07, 12.6, 12.7, 12.8], "optB88-vdW": [-0.88, 0.07, 12.7, 12.8, 12.8], "RPBE": [-0.83, 0.07, 12.6, 12.7, 12.8], "bonds_at_the_saddle": "Si–H 2.11 Å", "log10_prefactor": 13.3}, {"step": "SiH2N(CH3)2* → N(CH3)2* + SiH2*", "times": "4", "rev-vdW-DF2": [0.59, 0.59, 7.5, 8.6, 9.4], "r²SCAN+rVV10": [0.66, 0.67, 6.6, 7.9, 8.7], "optB88-vdW": [0.52, 0.55, 7.9, 8.9, 9.6], "RPBE": [0.36, 0.51, 8.3, 9.3, 9.9], "bonds_at_the_saddle": "N–Si 2.64 Å", "log10_prefactor": 13.8}, {"step": "N(CH3)2* → CH3NCH2* + H*", "times": "4", "rev-vdW-DF2": [0.55, 0.82, 4.8, 6.1, 7.0], "r²SCAN+rVV10": [0.54, 0.86, 4.3, 5.7, 6.7], "optB88-vdW": [0.55, 0.84, 4.6, 5.9, 6.9], "RPBE": [0.61, 0.95, 3.4, 4.9, 6.0], "bonds_at_the_saddle": "C–H 1.67 Å", "log10_prefactor": 13.3}, {"step": "CH3NCH2* → CH3NCH2(g)", "times": "4", "rev-vdW-DF2": [1.48, 1.48, 1.9, 4.4, 6.2], "r²SCAN+rVV10": [1.65, 1.65, 0.1, 2.9, 4.9], "optB88-vdW": [1.5, 1.5, 1.7, 4.2, 6.0], "RPBE": [0.75, 0.75, 9.7, 10.8, 11.6], "log10_prefactor": 17.4}, {"step": "SiH2* → SiH* + H*", "times": "4", "rev-vdW-DF2": [0.03, 0.46, 8.1, 8.9, 9.5], "r²SCAN+rVV10": [0.0, 0.49, 7.8, 8.7, 9.3], "optB88-vdW": [0.04, 0.52, 7.4, 8.3, 9.0], "RPBE": [-0.13, 0.36, 9.2, 9.8, 10.2], "bonds_at_the_saddle": "Si–H 1.71 Å", "log10_prefactor": 12.9}, {"step": "SiH* → Si* + H*", "times": "4", "rev-vdW-DF2": [-0.23, 0.35, 9.7, 10.3, 10.7], "r²SCAN+rVV10": [-0.21, 0.38, 9.4, 10.1, 10.5], "optB88-vdW": [-0.28, 0.38, 9.4, 10.1, 10.5], "RPBE": [-0.21, 0.4, 9.1, 9.8, 10.3], "bonds_at_the_saddle": "Si–H 1.58 Å", "log10_prefactor": 13.4}, {"step": "cyclo[CCHCHCHCH]* + H* → (Cp)*", "times": "3/2", "values": "as above"}, {"step": "(Cp)* + H* → CpH*", "times": "3/2", "values": "as above"}, {"step": "CpH* → CpH(g)", "times": "3/2", "values": "as above"}, {"step": "3 RhSi(s) + Si* → Rh3Si4(s)", "reaction_energy_eV": {"rev-vdW-DF2": 0.31, "r²SCAN+rVV10": 0.2, "optB88-vdW": 0.33, "RPBE": 0.3}}, {"step": "2 H* → H2*", "times": "13/2", "note": "Its top is the highest of several saddles.", "rev-vdW-DF2": [0.52, 0.73, 6.4, 7.7, 8.5], "r²SCAN+rVV10": [0.69, 0.84, 5.3, 6.7, 7.7], "optB88-vdW": [0.55, 0.88, 4.9, 6.4, 7.5], "RPBE": [0.46, 0.84, 5.3, 6.7, 7.7], "bonds_at_the_saddle": "H–H 1.30 Å", "log10_prefactor": 14.1}, {"step": "H2* → H2(g)", "times": "13/2", "rev-vdW-DF2": [0.05, 0.05, 11.7, 11.7, 11.6], "r²SCAN+rVV10": [0.05, 0.05, 11.7, 11.7, 11.6], "optB88-vdW": [0.07, 0.07, 11.6, 11.5, 11.5], "RPBE": [-0.01, 0.0, 12.4, 12.3, 12.1], "log10_prefactor": 12.2}]}]}, "competing_reactions": {"fastest_steps_of_each_reactant_and_ligand": {"RhCp(CO)2*": [{"step": "RhCp(CO)2* → RhCp(CO)* + CO*", "values": "as above"}, {"step": "RhCp(CO)2* → Rh(CO)2* + (Cp)*", "rev-vdW-DF2": [-0.95, 8.8, 9.3, 9.7], "r²SCAN+rVV10": [-0.96, 0.35, 8.7, 9.3, 9.7], "optB88-vdW": [-0.94, 0.35, 8.7, 9.3, 9.7], "RPBE": [-0.89, 0.56, 6.4, 7.4, 8.1], "bonds_at_the_saddle": "Rh–C 2.15 Å", "log10_prefactor": 12.3}, {"step": "RhCp(CO)2* + H* → Rh(CO)2* + CpH*", "note": "Its top isn't a converged saddle, but is held where a learned potential's was.", "rev-vdW-DF2": [-1.43, 2.3, 4.1, 5.3], "r²SCAN+rVV10": [-1.47, 1.06, 1.6, 3.4, 4.8], "optB88-vdW": [-1.36, 1.13, 0.7, 2.8, 4.2], "RPBE": [-1.25, 1.33, -1.3, 1.1, 2.8], "log10_prefactor": 12.7}, {"step": "RhCp(CO)2* → RhCp(CO)2(g)", "rev-vdW-DF2": [1.97, 1.97, -2.0, 1.5, 3.9], "r²SCAN+rVV10": [2.22, 2.22, -4.7, -0.7, 2.1], "optB88-vdW": [2.02, 2.02, -2.5, 1.1, 3.6], "RPBE": [0.45, 0.45, 13.0, 13.1, 13.1], "log10_prefactor": 18.8}], "SiH3N(CH3)2*": [{"step": "SiH3N(CH3)2* → SiH2N(CH3)2* + H*", "values": "as above"}, {"step": "SiH3N(CH3)2* → N(CH3)2* + SiH3*", "rev-vdW-DF2": [-0.21, 0.69, 5.8, 7.1, 8.0], "r²SCAN+rVV10": [-0.21, 0.78, 4.9, 6.3, 7.3], "optB88-vdW": [-0.22, 0.63, 6.4, 7.6, 8.4], "RPBE": [-0.37, 0.73, 5.4, 6.8, 7.7], "bonds_at_the_saddle": "N–Si 2.23 Å", "log10_prefactor": 13.2}, {"step": "SiH3N(CH3)2* → SiH3N(CH3)2(g)", "rev-vdW-DF2": [1.76, 1.76, 0.5, 3.6, 5.8], "r²SCAN+rVV10": [1.98, 1.98, -1.9, 1.6, 4.1], "optB88-vdW": [1.7, 1.7, 1.1, 4.1, 6.2], "RPBE": [0.62, 0.62, 12.7, 13.1, 13.1], "log10_prefactor": 19.1}], "(Cp)*": [{"step": "(Cp)* → cyclo[CCHCHCHCH]* + H*", "rev-vdW-DF2": [0.29, 1.19, 1.5, 3.4, 4.8], "r²SCAN+rVV10": [0.2, 1.31, 0.2, 2.4, 3.9], "optB88-vdW": [0.28, 1.27, 0.6, 2.8, 4.3], "RPBE": [0.39, 1.39, -0.6, 1.7, 3.4], "bonds_at_the_saddle": "C–H 1.78 Å", "log10_prefactor": 13.9}, {"step": "(Cp)* → CHCHCHCHCH*", "rev-vdW-DF2": [0.46, 1.84, -6.0, -2.7, -0.4], "r²SCAN+rVV10": [0.33, 1.9, -6.7, -3.3, -0.9], "optB88-vdW": [0.52, 1.81, -5.7, -2.5, -0.2], "RPBE": [0.79, 1.83, -5.9, -2.6, -0.4], "bonds_at_the_saddle": "C–C 2.73 Å", "log10_prefactor": 13.4}], "CO*": [{"step": "CO* → CO(g)", "values": "as above"}, {"step": "CO* → C* + O*", "rev-vdW-DF2": [1.58, 2.48, -13.8, -9.2, -6.0], "r²SCAN+rVV10": [1.52, 2.57, -14.7, -10.0, -6.7], "optB88-vdW": [1.5, 2.41, -13.0, -8.6, -5.5], "RPBE": [1.65, 2.48, -13.8, -9.2, -6.0], "bonds_at_the_saddle": "C–O 2.26 Å", "log10_prefactor": 12.6}]}, "the_precursor_alone": {"about": "One dose and purge of the precursor on the clean face at 400 °C, in rev-vdW-DF2's simulation.", "gases_given_off_less_taken_up_per_nm2": {"CO(g)": 14, "RhCp(CO)2(g)": -7.1, "CpH(g)": 2.8, "H2(g)": 0.78, "C2H2(g)": 0.0075}, "left_on_each_nm2": {"cyclo[CCHCHCHCH]*": 4.0}, "one_of_its_routes": "RhSi(s) + RhCp(CO)2(g) → Rh2Si(s) + 1/2 CpH(g) + 1/2 cyclo[CCHCHCHCH]* + 2 CO(g)", "steps": [{"step": "RhCp(CO)2(g) → RhCp(CO)2*", "values": "as above"}, {"step": "RhCp(CO)2* → RhCp(CO)* + CO*", "values": "as above"}, {"step": "RhCp(CO)* → Rh(Cp)* + CO*", "values": "as above"}, {"step": "Rh(Cp)* → Rh(cyclo[CCHCHCHCH])* + H*", "values": "as above"}, {"step": "Rh(cyclo[CCHCHCHCH])* → Rh* + cyclo[CCHCHCHCH]*", "values": "as above"}, {"step": "cyclo[CCHCHCHCH]* + H* → (Cp)*", "times": "1/2", "values": "as above"}, {"step": "(Cp)* + H* → CpH*", "times": "1/2", "values": "as above"}, {"step": "CpH* → CpH(g)", "times": "1/2", "values": "as above"}, {"step": "CO* → CO(g)", "times": "2", "values": "as above"}, {"step": "Rh* → Rh(s)", "values": "as above"}, {"step": "2 RhSi(s) → Rh2Si(s) + Si*", "times": "1/2", "reaction_energy_eV": {"rev-vdW-DF2": 0.71, "r²SCAN+rVV10": 0.86, "optB88-vdW": 0.68, "RPBE": 0.69}}, {"step": "3/4 Rh(s) + Si* → 1/4 Rh3Si4(s)", "times": "4/3", "values": "as above"}, {"step": "2/5 Rh3Si4(s) → 3/5 Rh2Si(s) + Si*", "times": "5/6", "reaction_energy_eV": {"rev-vdW-DF2": 0.3, "r²SCAN+rVV10": 0.43, "optB88-vdW": 0.28, "RPBE": 0.3}}]}, "by_thermodynamics": {"about": "Each reactant's most favourable overall reaction by itself or with the film, whatever its rate, among the calculated solids and this network's gases, by rev-vdW-DF2's free energy at 300 °C.", "RhCp(CO)2": {"reaction": "4 RhSi(s) + RhCp(CO)2(g) → Rh5Si3(s) + SiO2(s) + 23/4 C(s) + 5/4 CH4(g)", "electronic energy, and free energy at 200, 300 and 400 °C with each gas at 1 bar, in eV": {"rev-vdW-DF2": [-7.81, -7.38, -7.29, -7.2], "r²SCAN+rVV10": [-8.4, -7.97, -7.89, -7.79], "optB88-vdW": [-8.09, -7.65, -7.57, -7.48], "RPBE": [-5.85, -5.41, -5.33, -5.24]}, "agreement": "The functionals agree on the sign at 300 °C, where they differ by up to 2.56 eV, or 36% of its mean size."}, "SiH3N(CH3)2": {"reaction": "SiH3N(CH3)2(g) → 1/4 Si3N4(s) + 1/4 SiC(s) + H2(g) + 7/4 CH4(g)", "electronic energy, and free energy at 200, 300 and 400 °C with each gas at 1 bar, in eV": {"rev-vdW-DF2": [-2.97, -3.84, -4.0, -4.16], "r²SCAN+rVV10": [-3.24, -4.11, -4.27, -4.43], "optB88-vdW": [-3.0, -3.87, -4.04, -4.19], "RPBE": [-2.63, -3.5, -3.66, -3.82]}, "agreement": "The functionals agree on the sign at 300 °C, where they differ by up to 0.61 eV, or 15% of its mean size."}}, "decomposition_in_the_gas": {"method": "Single points in Gaussian bases in our DFT code, on PBE0-D3(BJ) structures, for the single steps that a search with the learned potential OrbMol-v2 found likeliest. Saddles have transition-state theory's rates, and bonds that break without one a ceiling, from rejoining at every collision. The rates are for 10 Pa of the vapour in 100 Pa of N2, and are forward ones alone, so less is lost where the products rejoin. Surfaces, chains and routes of several steps aren't counted, and can be far faster. Against 5 measured rates of silanes' and aluminium alkyls' eliminations at high pressure, the rates were off by a mean factor of 18.1 in ωB97M-V, 19.8 in PBE0-D3(BJ) and 86.0 in r²SCAN-D4. As free-energy barriers, in ωB97M-V, 8 differences between them of over 0.2 eV (0.68 on average) were 29% off, and 100% had the right sign. So ωB97M-V missed our pass mark (tenfold, with differences under 50% off and 85% right in sign). No transition metal's rate was checked, nor the slowing at low pressure. These rates aren't in the simulation.", "RhCp(CO)2": {"fastest_at_400_°C": "RhCp(CO)2 → RhCp(CO) + CO", "log10 of a ceiling on the calculated channels' forward rate per second at 200, 300 and 400 °C": {"ωB97M-V": [-5.1, -1.1, 1.8], "PBE0-D3(BJ)": [-8.3, -3.7, -0.5], "r²SCAN-D4": [-9.8, -5.0, -1.6], "ωB97M(2)": [-7.9, -3.4, -0.2], "CCSD(T)": [-7.0, -2.6, 0.5]}}, "SiH3N(CH3)2": {"fastest_at_400_°C": "SiH3N(CH3)2 → SiHN(CH3)2 + H2", "log10 of the calculated channels' forward rate per second at 200, 300 and 400 °C": {"ωB97M-V": [-14.8, -9.8, -6.3], "PBE0-D3(BJ)": [-13.4, -8.7, -5.3], "r²SCAN-D4": [-12.9, -8.3, -4.9], "ωB97M(2)": [-15.8, -10.6, -7.0], "CCSD(T)": [-15.0, -10.0, -6.5]}}}}, "simulated_growth": {"about": "Simulated every 25 °C. Growth is the metal's atoms a nm² in the last cycle, and counts from 0.15. It's unlimited, as in chemical vapour deposition, if it's over 30 or if a dose of the precursor by itself still deposits over a quarter as much after 200 to 1,900 s of it, on the shared steps, which lack any traps or routes that this cycle's add. That deposit may then still be changing, by tenfold or more. What one reactant deposits otherwise is named at about that share, and etching is a net loss of the metal. Such rates assume an endless supply of gas. Self-limited growth needn't be saturated, since the cycle may clear the residues that stop a reactant by itself. A window is where growth is self-limited, the metal's share of the deposit is within 9 at.% of the film's, the precursor doesn't go on depositing with its residues, and no foreign solid is named. One is named only if it's favoured at the end of every dose (in unlimited growth, of the precursor's), among the elements and the incomplete set of compounds, nearly all binary, that were calculated. The face also has to hold over one atom a nm² of each of its foreign elements, even if only in whole ligands, so a solid may be favoured within a window too. Of several, the one that gains most for each of its atoms is named, though another may be more stable. All four functionals put every checked deposition from a halide, a carbonyl or RuO4 too far uphill, by about half of its enthalpy's mean size, so a lack of growth, or etching, may be false even where they agree.", "doubt": "At 450 to 650 °C in rev-vdW-DF2; 400 to 650 °C in optB88-vdW; 525 to 650 °C in RPBE the deposit's ratio of Si to Rh is over an eighth off 1, so some or all of it is another silicide or the metal, though it counts as RhSi. The precursor's carbon has no sink in the model's main runs, so any that stays shuts the face, and limits the growth by assumption. A lack of deposition by the precursor alone, or a window's upper end, is therefore no sign that it's stable. In the other limit, if its carbon can also become graphite with no barrier, which may be too easy, the precursor alone first goes on depositing at 625 °C in rev-vdW-DF2. Only bare C atoms and chains become graphite, so any other fragments can jam the face, and delay that by over 100 K.", "rev-vdW-DF2": {"°C": [100, 150, 200, 250, 300, 350, 400], "Rh in a cycle": [0, 0, 0, 0.17, 2.1, 4.7, 8.5], "Si in a cycle": [0, 0, 0, 0.22, 2.7, 6.3, 11], "Rh from the precursor alone, with no sink for its carbon": [0, 0.017, 0, 0.029, 0, 0, 0], "Rh from the precursor alone, if its residues can form solids, and its carbon graphite, with no barrier": [0, 0.017, 0, 0.029, 0, 0, 0], "C left in broken ligands by its first dose": [11, 8.8, 0.46, 0.74, 6.2, 16, 22], "at_225_°C_where_the_cycles_give_no_growth": {"left_on_each_nm2": {"Si*": 15, "Rh(Cp)*": 2.1, "Rh(cyclo[CCHCHCHCH])*": 1.1}, "most_limiting_step": "Rh(Cp)* → Rh(cyclo[CCHCHCHCH])* + H*, in the dose and purge of SiH3N(CH3)2. Its barrier on the bare face is 1.66 eV. Made ten times faster both ways, it raises the growth a few cycles later from 0.031 to 0.062, the most of 22 tried that pile up no residue. Over the last 20 of 200 more cycles the mean growth is 0.072 with that haste, and 0.031 without."}}, "r²SCAN+rVV10": {"°C": [100, 150, 200, 250, 300, 350, 400], "Rh in a cycle": [0, 0, 0, 0.0056, 0.17, 1.5, 2.0], "Si in a cycle": [0, 0, 0, 0.0074, 0.23, 2.0, 2.7], "Rh from the precursor alone, with no sink for its carbon": [0, 0, 0, 0, 0.028, 0, 0], "Rh from the precursor alone, if its residues can form solids, and its carbon graphite, with no barrier": [0, 0, 0, 0, 0.028, 0, 0], "C left in broken ligands by its first dose": [4.9, 7.7, 6.3, 0.63, 0.64, 5.0, 16], "at_275_°C_where_the_cycles_give_no_growth": {"left_on_each_nm2": {"Si*": 15, "Rh(Cp)*": 2.4, "Rh(cyclo[CCHCHCHCH])*": 0.6, "cyclo[CCHCHCHCH]*": 0.23}, "most_limiting_step": "Rh(Cp)* → Rh(cyclo[CCHCHCHCH])* + H*, in the dose and purge of SiH3N(CH3)2. Its barrier on the bare face is 1.82 eV. Made ten times faster both ways, it raises the growth a few cycles later from 0.037 to 0.11, the most of 18 tried that pile up no residue. Over the last 20 of 200 more cycles the mean growth is 0.12 with that haste, and 0.037 without."}}, "optB88-vdW": {"°C": [100, 150, 200, 250, 300, 350, 400], "Rh in a cycle": [0, 0, 0, 0.11, 1.5, 4.0, 7.9], "Si in a cycle": [0, 0, 0, 0.15, 2.0, 5.4, 10], "Rh from the precursor alone, with no sink for its carbon": [0, 0, 0, 0.027, 0, 0, 0], "Rh from the precursor alone, if its residues can form solids, and its carbon graphite, with no barrier": [0, 0, 0, 0.027, 0, 0, 0], "C left in broken ligands by its first dose": [8.2, 1.4, 1.0, 1.0, 4.1, 14, 22], "at_250_°C_where_the_cycles_give_no_growth": {"left_on_each_nm2": {"Si*": 15, "Rh(Cp)*": 2.9, "Rh(cyclo[CCHCHCHCH])*": 0.14, "cyclo[CCHCHCHCH]*": 0.061}, "most_limiting_step": "Rh(Cp)* → Rh(cyclo[CCHCHCHCH])* + H*, in the dose and purge of SiH3N(CH3)2. Its barrier on the bare face is 1.70 eV. Made ten times faster both ways, it raises the growth a few cycles later from 0.11 to 0.63, the most of 22 tried that pile up no residue. Over the last 20 of 200 more cycles the mean growth is 0.63 with that haste, and 0.11 without."}}, "RPBE": {"°C": [100, 150, 200, 250, 300, 350, 400], "Rh in a cycle": [0, 0, 0, 0, 0, 0.018, 0.024], "Si in a cycle": [0, 0, 0, 0, 0, 0.024, 0.032], "Rh from the precursor alone, with no sink for its carbon": [0, 0, 0, 0, 0, 0.0065, 0.018], "Rh from the precursor alone, if its residues can form solids, and its carbon graphite, with no barrier": [0, 0, 0, 0, 0, 0.0065, 0.018], "still_changing_in_the_last_cycle": "400 °C", "C left in broken ligands by its first dose": [0, 0, 0.0094, 0.018, 0.024, 0.038, 0.16], "at_400_°C_where_the_cycles_give_no_growth": {"left_on_each_nm2": {"Si*": 14, "CHCHCH*": 2.0, "Rh(Cp)*": 0.089, "cyclo[CCHCHCHCH]*": 0.089}, "most_limiting_step": "None was found within a few cycles, but making (Cp)* + H* → CpH* ten times faster both ways helps later. Over the last 20 of 200 more cycles the mean growth is 0.032 with that haste, and 0.013 without. No other step was followed so long."}}, "rev-vdW-DF2, if every adsorbate crowds every other": {"50 to 650 °C": "no growth of RhSi"}}, "one_simulated_cycle": {"about": "Cycle 4 of rev-vdW-DF2's simulation at 325 °C, on each nm². Only the largest amounts are given.", "doses": [{"dose": "RhCp(CO)2", "gases_given_off_less_taken_up": {"CO(g)": 6.4, "RhCp(CO)2(g)": -3.2, "CpH(g)": 1.1, "H2(g)": 0.18, "HCN(g)": 0.058}, "left_after_its_purge": {"Si*": 13, "cyclo[CCHCHCHCH]*": 1.9, "Rh(Cp)*": 0.5, "Rh(cyclo[CCHCHCHCH])*": 0.28}, "change_in_solids": {"RhSi(s)": 2.5}}, {"dose": "SiH3N(CH3)2", "gases_given_off_less_taken_up": {"H2(g)": 9.9, "SiH3N(CH3)2(g)": -4.3, "HCN(g)": 2.6, "CpH(g)": 2.5, "CH3NCH2(g)": 1.3, "HN(CH3)2(g)": 0.37, "C2H4(g)": 0.26}, "left_after_its_purge": {"Si*": 15, "cyclo[CCHCHCHCH]*": 0.59, "CN*": 0.074}, "change_in_solids": {"RhSi(s)": -2.5, "Rh3Si4(s)": 1.1}}]}, "simulated_window_up_to_400_°C": {"rev-vdW-DF2": "none", "r²SCAN+rVV10": "none", "optB88-vdW": "400 °C", "RPBE": "none", "agreement": "The functionals disagree on whether there is one.", "rev-vdW-DF2, if every adsorbate crowds every other": "none", "what the precursor's own deposition leaves of each window if its carbon can also become graphite with no barrier": {"optB88-vdW": "400 °C"}, "self-limited growth, without the window's other conditions": {"rev-vdW-DF2": "250 to 400 °C", "r²SCAN+rVV10": "300 to 400 °C", "optB88-vdW": "275 to 400 °C", "RPBE": "none"}}}